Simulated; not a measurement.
{"formula": "Sr5CaAl2O8F2", "space_group": "Fmm2", "property": "Seebeck coefficient against doping and temperature", "of": {"carriers": "holes"}, "method": {"name": "Boltzmann equation at a constant relaxation time, on r²SCAN's bands with spin–orbit coupling", "program": "The DFT code and BoltzTraP2 26.3.1", "known_error": "In our only tests with gaps over 1 eV in r²SCAN, on three oxides and TiCoSb, whose gaps reach 2.2 eV, it fell short of all 14 measured coefficients, typically by a third."}, "notes": ["BoltzTraP2 interpolated the bands from 104 k-points that symmetry leaves distinct, and misses further points near the edges by about 2 meV.", "Each mass is that of one parabolic band with as many holes and the same conductivity or Seebeck coefficient.", "The values without an axis are for grains of all orientations side by side.", "While one sign of carrier conducts, the coefficient depends on how the relaxation time changes with energy, and not on its length. The second set of values has scattering in proportion to the density of states, which in doped crystals missed measurements by more, nearly always falling short, and sometimes had the wrong sign.", "Doping only moves the Fermi level in the static crystal's bands, which is crude at 10²¹ per cm³. Phonon drag and polarons are left out, and whether the crystal can be so doped or so heated isn't calculated.", "The remaining notes are on the crystal's structure and ground state.", "The gap in r²SCAN is typically 20 to 30% too narrow, by our tests."], "caution": "Some of these results are doubtful; see the notes after them.", "values": {"net_doping_per_cm3": [1e+18, 1e+19, 1e+20, 1e+21], "seebeck_coefficient_microvolt_per_K": {"300 K": [678, 480, 286, 112], "600 K": [756, 557, 360, 166], "900 K": [791, 592, 394, 197]}, "seebeck_coefficient_with_scattering_by_density_of_states_microvolt_per_K": {"300 K": [595, 398, 213, 73], "600 K": [702, 504, 308, 128], "900 K": [751, 552, 355, 163]}, "seebeck_coefficient_by_axis_microvolt_per_K": {"a": {"300 K": [668, 470, 279, 116], "600 K": [759, 561, 364, 173], "900 K": [797, 598, 400, 204]}, "b": {"300 K": [672, 475, 281, 105], "600 K": [744, 546, 348, 153], "900 K": [776, 578, 380, 181]}, "c": {"300 K": [706, 508, 310, 121], "600 K": [773, 575, 377, 181], "900 K": [807, 608, 410, 212]}}, "conductivity_over_relaxation_time_1e18_per_ohm_m_s": {"300 K": [0.014, 0.14, 1.4, 13], "600 K": [0.012, 0.12, 1.1, 11], "900 K": [0.0094, 0.094, 0.93, 8.6]}, "conductivity_over_relaxation_time_by_axis_1e18_per_ohm_m_s": {"a": {"300 K": [0.013, 0.13, 1.3, 11], "600 K": [0.011, 0.11, 1.0, 9.7], "900 K": [0.0088, 0.088, 0.87, 8.1]}, "b": {"300 K": [0.02, 0.2, 2.0, 18], "600 K": [0.016, 0.16, 1.6, 14], "900 K": [0.012, 0.12, 1.2, 11]}, "c": {"300 K": [0.0084, 0.084, 0.87, 9.2], "600 K": [0.0083, 0.083, 0.83, 8.0], "900 K": [0.0073, 0.073, 0.73, 7.0]}}, "fermi_level_below_the_valence_band_top_eV": {"300 K": [-0.13, -0.07, -0.01, 0.08], "600 K": [-0.33, -0.21, -0.09, 0.05], "900 K": [-0.55, -0.37, -0.19, 0.0]}, "conductivity_mass_in_electron_masses": {"300 K": [2.0, 2.0, 2.0, 2.2], "600 K": [2.4, 2.4, 2.5, 2.7], "900 K": [3.0, 3.0, 3.0, 3.3]}, "seebeck_mass_in_electron_masses": {"300 K": [4.2, 4.2, 4.2, 4.1], "600 K": [3.8, 3.8, 3.8, 3.6], "900 K": [3.3, 3.3, 3.3, 3.1]}, "highest_power_factor_over_relaxation_time_1e10_W_per_m_K2_s": {"300 K": 17, "600 K": 29, "900 K": 33}, "doping_at_that_power_factor_per_cm3": {"300 K": 6e+20, "600 K": 9e+20, "900 K": 1e+21}, "seebeck_coefficient_at_that_power_factor_microvolt_per_K": {"300 K": 153, "600 K": 179, "900 K": 197}, "gap_of_these_bands_eV": 5.14}, "structure": {"cell": {"a": 9.514, "b": 11.077, "c": 9.41}, "sites": [["Sr", "4a", 0, 0, 0], ["Sr", "8b", 0.25, 0.25, 0.0903], ["Sr", "8d", 0.1678, 0, 0.3359], ["Ca", "4a", 0, 0, 0.6623], ["Al", "8c", 0, 0.2497, 0.3366], ["O", "8c", 0, 0.1471, 0.4831], ["O", "8c", 0, 0.1466, 0.1934], ["O", "16e", 0.1418, 0.1473, 0.8327], ["F", "8d", 0.2441, 0, 0.5872]], "relaxed_in": "r²SCAN", "starting_structure": "a calculated one from the Materials Project"}, "ground_state": {"method": "r²SCAN", "program": "dft", "energy_above_hull_meV_per_atom": 9, "magnetic_order": "none"}, "notes_on_the_results": {"notes": ["The bands have a gap of 5.14 eV, against a gap of 5.14 eV without spin–orbit coupling.", "Within 0.3 eV of their top, the valence bands have maxima at the zone-boundary point k = (1, 0, 0) (one valley), at the zone-boundary point k = (0, 0, 1) (one valley, 0.02 eV lower), at the zone-boundary point k = (0, 1, 0) (one valley, 0.11 eV lower) and at a point near k = (1, 0.5, 0) (2 valleys, in one spin–orbit branch, 0.20 eV lower). Here k is in the reciprocal axes of the conventional cell. Valleys with a barrier of under 15 meV between them count as one. Where the coupling parts the spins, a valley that is named for a point may lie beside it.", "The highest power factor is sought among the dopings of 10¹⁷ to 10²¹ per cm³ that give the coefficient the carriers' own sign, and leave the Fermi level within 0.5 eV of the gap. At 900 K it is still rising at one of those limits."]}, "run_times": {"this_property": ["r²SCAN+SOC single point with band energies, 3 runs (18 atoms, 36 k-points): from 18 s (bands at 9 k-points) to 68 s (bands at 89 k-points) on 16 vCPUs (AMD EPYC), summing to 2.0 min.", "BoltzTraP2, band interpolation and Boltzmann transport (18 atoms, 30 bands, 104 irreducible k-points): 18 s on 4 vCPUs (AMD EPYC).", "BoltzTraP2, band interpolation and search for valleys (18 atoms, 30 bands, 104 irreducible k-points): 4 s on 4 vCPUs (AMD EPYC).", "Together these used 34 vCPU-minutes."]}}